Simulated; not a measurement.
{"formula": "LiGaS2", "space_group": "Pna2_1", "property": "the band gap in LAK, TASK, mTASK or HLE17, semilocal stand-ins for a hybrid", "method": {"name": "a meta-GGA made for gaps, starting from the crystal as relaxed in r²SCAN", "program": "VASP 6.6.1", "settings": {"functional": "HLE17"}, "run_in": "HLE17", "in_general": "Each meta-GGA is self-consistent on the ground state's structure and magnetic order, without spin–orbit coupling. In our tests against measured gaps, mean errors for s–p semiconductors and wide-gap insulators were: TASK +0.1 and −0.5 eV, mTASK +0.4 and +0.5, LAK −0.2 and −2.4, HLE17 −0.3 and −1.7, and r²SCAN −0.6 and −2.5. All were low for oxides with empty d shells, and TASK averaged −0.7 in oxides and fluorides. VASP gives the levels, and our own scripts find the band edges. Any check in GPAW calls Libxc through a wrapper of our own for LAK and HLE17, and makes some of its PAW files afresh.", "caveats": ["HLE17's authors scaled its exchange and correlation empirically, partly to match semiconductors' measured band gaps, and this crystal may have been among those used."]}, "structure": {"cell": {"a": 6.532, "b": 7.87, "c": 6.244}, "sites": [["Li", "4a", 0.0854, 0.1224, 0], ["Ga", "4a", 0.0734, 0.626, 0.0037], ["S", "4a", 0.0663, 0.6163, 0.3699], ["S", "4a", 0.0944, 0.1363, 0.3892]], "relaxed_in": "r²SCAN", "starting_structure": "a measured one from the Crystallography Open Database"}, "values": {"band_gap_in_HLE17_in_eV": 3.71, "excess_of_the_least_direct_gap_over_the_band_gap_in_HLE17_in_eV": 0}, "notes_on_the_results": {"notes": ["Band gap in HLE17, by VASP, on the structure that r²SCAN gave: 3.71 eV, direct, at Γ.", "Band gap in r²SCAN itself, by our DFT code in the ground state: 3.66 eV, direct, at Γ."]}, "run_times": {"this_calculation": ["VASP, HLE17 ground state and band-edge search (16 atoms, 36 k-points): 5.3 min on 16 vCPUs (AMD EPYC)."]}}